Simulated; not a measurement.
{"formula": "Rb2TcCl6", "space_group": "Fm-3m", "property": "orbital make-up of the electronic states", "method": {"name": "r²SCAN+rVV10, with Löwdin's projections of the states", "program": "our DFT code", "known_error": "In our tests on 61 crystals, our DFT code and VASP agreed within 0.05 eV on a centre and 1 point on a share nine times in ten, but another choice of orbitals often changes a share by 10 to 60% of itself, and typically moves a centre by 0.1 eV, or by 0.3 for an early metal's d and 0.7 for a metal's p."}, "notes": ["Our DFT code projects the states on free atoms' orbitals, made orthogonal by Löwdin's method, and our own script averages over energy, so counts and shares are approximate.", "A shell's centre is the mean energy of the middle 80% of its filled states, over all its element's atoms, and its marks are the means around their 10% and 90% points. Its count includes its share of the bonds, so a formally empty shell has one too.", "Energies are from the valence-band top, and states are counted down to −12 eV, or −17 for Rb 4p and Cl 3p. A shell may have gaps between its marks, so its centre is a mean and needn't be a level. Weight in a distant band can pull a mark far out, and the centre too.", "The shares of the highest filled and the lowest empty state are means over any states that are degenerate with them. Those within 0.3 eV can differ, since a flatter band nearby can outweigh that state.", "The rest of the states lies in shells that aren't named, such as most elements' outer s, or in no orbital, as between the atoms. Most metals' empty p shells aren't projected on, so their neighbours' counts and shares take in part of that weight.", "These states are calculated without spin–orbit coupling, which would split Rb 4p.", "The remaining notes are on the crystal's structure and ground state.", "Without a U, the gap in r²SCAN+rVV10 of a compound with moments on an open d shell can be several times too narrow.", "r²SCAN+rVV10 can choose the wrong magnetic order, or give one to a crystal that really has none."], "structure": {"cell": {"a": 9.867}, "sites": [["Rb", "8c", 0.25, 0.25, 0.25], ["Tc", "4a", 0, 0, 0], ["Cl", "24e", 0.2394, 0, 0]], "relaxed_in": "r²SCAN+rVV10", "starting_structure": "a calculated one from the Materials Project"}, "values": {"filled_shells": {"Rb 4p": {"electrons_per_atom": 6.0, "centre_eV": -9.02, "lower_mark_eV": -9.1, "upper_mark_eV": -9.0}, "Tc 4d": {"electrons_per_atom": 5.1, "centre_eV": -2.84, "lower_mark_eV": -4.2, "upper_mark_eV": -0.2}, "Cl 3p": {"electrons_per_atom": 5.5, "centre_eV": -2.09, "lower_mark_eV": -4.0, "upper_mark_eV": -0.8}}, "shares_within_0.3_eV_of_the_valence_band_top_percent": {"Cl 3p": 50, "Tc 4d": 48, "the rest": 2}, "shares_within_0.3_eV_of_the_conduction_band_bottom_percent": {"Tc 4d": 78, "Cl 3p": 19, "the rest": 3}, "shares_of_the_highest_filled_state_percent": {"Cl 3p": 52, "Tc 4d": 47, "the rest": 1}, "shares_of_the_lowest_empty_state_percent": {"Tc 4d": 80, "Cl 3p": 15, "the rest": 5}}, "ground_state": {"method": "r²SCAN+rVV10", "program": "our DFT code", "energy_above_hull_meV_per_atom": 0, "magnetic_order": "antiferromagnetic"}, "notes_on_the_results": {"notes": ["The highest energy at which Rb 4p holds most of the states is −8.96 eV, and the next band begins 4.40 eV above that."]}, "run_times": {"this_property": ["Our DFT code, r²SCAN+rVV10 single point with density of states (18 atoms, 48 k-points, 384-point k-mesh for the density of states, spin-polarised): 90 s on 16 vCPUs (Intel Xeon)."]}}